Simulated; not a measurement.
{"formula": "SrVO3", "space_group": "Pm-3m", "property": "core-level binding energy in X-ray photoemission", "of": {"line": "V 2p3/2"}, "method": {"name": "r²SCAN+U (U = 1 eV on V) without the valence electrons' spin–orbit coupling, with a core electron lifted to the Fermi level on one atom in a supercell of 40 atoms, and the valence electrons relaxed (ΔSCF)", "program": "dft", "known_error": "We have set no line with a U against a measurement. Without one, r²SCAN's own energies in crystals with a gap were usually too high, by up to 1.3 eV for a 1s line and 3.8 for others."}, "notes": ["Whether the hole leaves its atom in the same spin state wasn't checked.", "The energies are the calculation's own, with no measured line to set their scale. In the supercell, the DFT code's search for a lower state of the electrons was off. Satellites, vibrations and surfaces are left out.", "The remaining notes are on the crystal's structure and ground state.", "A real form can lie above another if it is made at high pressure or temperature. DFT can also misrank two forms, as r²SCAN puts rutile above anatase, and hcp Co above bcc.", "r²SCAN+U can choose the wrong magnetic order, or give one to a crystal that really has none.", "A U can give moments to a compound with one d electron that really has none, as it does the metal SrVO₃, and VO₂, whose ions really pair."], "caution": "Some of these results are doubtful; see the notes after them.", "values": {"binding_energy_from_the_fermi_level_eV": 515.06, "counted_from": "the Fermi level"}, "structure": {"cell": {"a": 3.844}, "sites": [["Sr", "1a", 0, 0, 0], ["V", "1b", 0.5, 0.5, 0.5], ["O", "3c", 0, 0.5, 0.5]], "relaxed_in": "r²SCAN+U (U = 1 eV on V)", "starting_structure": "a measured one from the Crystallography Open Database"}, "ground_state": {"method": "r²SCAN+U", "program": "dft", "energy_above_hull_meV_per_atom": 12, "magnetic_order": "ferromagnetic"}, "notes_on_the_results": {"notes": ["The spins were started in the crystal's ferromagnetic order. The calculated moment on V, if it is real, would split the line into a multiplet. The hole's spin is lined up with it in the cheaper way, and only that one energy is given.", "A magnetic oxide or halide that has no gap here may be a false metal, whose orbitals can rearrange throughout the supercell once the hole lowers the symmetry, and so make the hole too cheap. A cell of 20 atoms gives the same cost within 0.2 eV, which shows no sign of such a rearrangement. It doesn't tell whether the real crystal has a gap.", "The remaining notes are on the crystal's structure and ground state.", "The crystal lies 12 meV per atom above another structure of this formula, one built by analogy with a form of CaVO₃, in space group Cmmm.", "The V ions lie on a symmetry axis and, by a rough count from the net moment, may have their d level partly filled, and no run started from a Jahn–Teller distortion that alternates from ion to ion. So r²SCAN+U could have missed a gap that needs such a distortion, or an order of the orbitals or charges.", "The crystal comes out as a metal with its U, which suits insulators: a U favours moments, and an order of charges or orbitals that would open a gap can be missed."]}, "run_times": {"this_property": ["r²SCAN+U single point, 2 runs (5 atoms, spin-polarised): 4 s (500 k-points) and 5 s (432 k-points) on 4 vCPUs (AMD EPYC).", "r²SCAN+U ΔSCF core-level binding energy from a ground state and a core-hole run, 2 runs (spin-polarised): 14 s (20 atoms, 5×5×5 k-mesh) and 63 s (40 atoms, 54 k-points) on 16 vCPUs (AMD EPYC).", "r²SCAN single point (5 atoms, 432 k-points, spin-polarised): 6 s on 4 vCPUs (AMD EPYC).", "r²SCAN ΔSCF core-level binding energy from a ground state and a core-hole run (40 atoms, 54 k-points, spin-polarised): 69 s on 16 vCPUs (AMD EPYC).", "Together these used 40 vCPU-minutes."]}}